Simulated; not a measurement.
{"formula": "CaPd8Cu4", "space_group": "I4/mmm", "property": "plasma frequency and Fermi velocity", "method": {"name": "r²SCAN", "program": "The DFT code and BoltzTraP2 26.3.1", "known_error": "In our tests on 28 metals, its plasma frequencies missed the measured ones by 13% in the median and were mostly too high, most of all in the magnets Fe and FeSn, at 1.7 and 2.6 times the measured."}, "notes": ["BoltzTraP2 interpolated the bands from 1739 irreducible k-points. The sums over the Fermi surface are at 300 K, without spin–orbit coupling. The plasma frequency is Drude's, unscreened. All electrons are taken to have one mean free path λ, which isn't calculated. Correlations that make electrons heavier are left out."], "values": {"plasma_frequency_eV": 3.68, "rms_fermi_velocity_1e5_m_per_s": 3.45, "resistivity_times_mean_free_path_1e-16_ohm_m2": 14.8, "lowest_plasma_frequency_eV": 3.64, "highest_plasma_frequency_eV": 3.76, "resistivity_times_mean_free_path_along_best_axis_1e-16_ohm_m2": 13.4, "resistivity_times_mean_free_path_along_worst_axis_1e-16_ohm_m2": 15.6}, "structure": {"cell": {"a": 8.874, "c": 4.935}, "sites": [["Ca", "2a", 0, 0, 0], ["Pd", "8i", 0.3497, 0, 0], ["Pd", "8j", 0.2811, 0.5, 0], ["Cu", "8f", 0.25, 0.25, 0.25]], "relaxed_in": "r²SCAN", "starting_structure": "a calculated one from the Alexandria database"}, "ground_state": {"method": "r²SCAN", "program": "dft", "energy_above_hull_meV_per_atom": 6, "magnetic_order": "none"}, "notes_on_the_results": {"notes": ["The plasma frequency is 3.64 eV in the ab plane and 3.76 along c, with a root mean square of 3.68. On their own k-mesh, these sums have 0.65 states per eV and atom at the Fermi level.", "The resistivity times λ is 15.6 × 10⁻¹⁶ Ω m² in the ab plane and 13.4 along c, with a harmonic mean of 14.8."]}, "run_times": {"this_property": ["r²SCAN single point with band energies (13 atoms, 256 k-points, bands at 46 k-points): 30 s on 4 vCPUs (Intel Xeon).", "r²SCAN single point with band energies, 11 runs (13 atoms, 256 k-points): from 15 s (bands at 120 k-points) to 47 s (bands at 320 k-points) on 16 vCPUs (Intel Xeon), summing to 6.4 min.", "BoltzTraP2, band interpolation and Boltzmann transport, 5 runs (13 atoms, 10 bands): from 6 s (46 irreducible k-points) to 25 s (1,739 irreducible k-points) on 4 vCPUs (Intel Xeon), summing to 54 s.", "Together these used 1.8 vCPU-hours."]}}